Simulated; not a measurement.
{"formula": "Ni2ZrAl", "space_group": "Fm-3m", "property": "orbital make-up of the electronic states", "method": {"name": "r²SCAN, with Löwdin's projections of the states", "program": "our DFT code", "known_error": "In our tests on 61 crystals, our DFT code and VASP agreed within 0.05 eV on a centre and 1 point on a share nine times in ten, but another choice of orbitals often changes a share by 10 to 60% of itself, and typically moves a centre by 0.1 eV, or by 0.3 for an early metal's d and 0.7 for a metal's p."}, "notes": ["Our DFT code projects the states on free atoms' orbitals, made orthogonal by Löwdin's method, and our own script averages over energy, so counts and shares are approximate.", "A shell's centre is the mean energy of the middle 80% of its filled states, over all its element's atoms, and its marks are the means around their 10% and 90% points. Its count includes its share of the bonds, so a formally empty shell has one too.", "Energies are from the Fermi level, and states are counted down to −12 eV, or −17 for Zr 4d and Al 3p. A shell may have gaps between its marks, so its centre is a mean and needn't be a level. Weight in a distant band can pull a mark far out, and the centre too.", "Densities of states are of both spins, and are converged to about 5%, except beside narrow peaks and in dips. Those at the Fermi level are averaged over about 0.1 eV, so beside a steep edge they take in its tail.", "The rest of the states lies in shells that aren't named, such as most elements' outer s, or in no orbital, as between the atoms. Most metals' empty p shells aren't projected on, so their neighbours' counts and shares take in part of that weight.", "The remaining notes are on the crystal's structure and ground state.", "A real form can lie above another if it is made at high pressure or temperature. DFT can also misrank two forms, as r²SCAN puts rutile above anatase, and hcp Co above bcc."], "caution": "The crystal's structure or ground state is in some doubt; see the notes after the results.", "values": {"filled_shells": {"Ni 3d": {"electrons_per_atom": 8.9, "centre_eV": -2.18, "lower_mark_eV": -3.4, "upper_mark_eV": -0.9}, "Zr 4d": {"electrons_per_atom": 3.2, "centre_eV": -2.93, "lower_mark_eV": -5.4, "upper_mark_eV": -0.7}, "Al 3p": {"electrons_per_atom": 2.6, "centre_eV": -3.28, "lower_mark_eV": -5.5, "upper_mark_eV": -0.7}}, "states_at_the_fermi_level_per_eV_per_atom": 0.78, "mean_states_per_eV_per_atom_in_ranges_from_the_fermi_level": {"−1.5 to 0 eV": 0.66, "−0.3 to 0 eV": 0.73, "0 to 0.3 eV": 0.75, "0 to 1.5 eV": 0.42}, "shares_at_the_fermi_level_percent": {"Ni 3d": 52, "Zr 4d": 27, "Al 3p": 13, "the rest": 7}, "states_at_the_fermi_level_per_eV_per_atom_of_its_element": {"Ni 3d": 0.82, "Zr 4d": 0.85, "Al 3p": 0.42}}, "structure": {"cell": {"a": 6.083}, "sites": [["Ni", "8c", 0.25, 0.25, 0.25], ["Zr", "4a", 0, 0, 0], ["Al", "4b", 0.5, 0.5, 0.5]], "relaxed_in": "r²SCAN", "starting_structure": "a calculated one from the Materials Project"}, "ground_state": {"method": "r²SCAN", "program": "our DFT code", "energy_above_hull_meV_per_atom": 31, "magnetic_order": "none"}, "notes_on_the_results": {"notes": ["Within 1.5 eV of the Fermi level the density of states, per eV and atom and averaged over about 0.1 eV, is highest (1.47) at the lower end of that range. Within 1.5 eV of the Fermi level it is lowest (0.15) at −1.05 eV.", "The remaining notes are on the crystal's structure and ground state.", "The crystal lies 31 meV per atom above another structure of this formula, one from OQMD in space group P6_3/mmc."]}, "run_times": {"this_property": ["Our DFT code, r²SCAN single point with density of states (4 atoms, 10×10×10 k-mesh, 19×19×19 k-mesh for the density of states): 10 s on 4 vCPUs (AMD EPYC)."]}}